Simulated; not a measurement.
{"formula": "PdSe2", "space_group": "Pbca", "property": "phonon spectrum", "method": {"name": "harmonic phonons by finite displacements in r²SCAN+rVV10", "program": "The DFT code for the forces and phonopy 4.13 for the interpolation, with our own scripts for the force constants and sums", "known_error": "In our tests on crystals that r²SCAN makes metals without moments, the entropy at 298 K was typically 2% from the measured one and at worst 13% too low (13 crystals), the highest optical frequency at Γ, without any longitudinal shift, typically 4% and at worst 14% (14), and the zone's boundary wasn't tested."}, "notes": ["The force constants are from frozen waves at 8 distinct wavevectors, on a superlattice that is at least 11 Å across. The softest waves were calculated again with more k-points.", "The electrons are smeared by 0.15 eV, which weakens any anomaly that comes from the Fermi surface.", "The sums over the modes are given whether or not the crystal survives to each temperature, and leave out anharmonicity, thermal expansion and the electrons' part.", "The k-points can move a metal's low modes far: in our tests a denser mesh raised one by half in one metal, and made a large imaginary one real in another.", "An instability that the Fermi surface causes between the calculated wavevectors could be missed, as could a weak one to a uniform strain.", "The Debye temperature is that of a Debye spectrum with the same mean frequency, and can lie far from the usual one, which rests on the sound waves.", "The dispersion's lines are in the reciprocal axes of the conventional cell, and run from Γ up to the wave that doubles the primitive cell. A point with * is interpolated, which is least sure for the lowest branches, and can make a real mode imaginary.", "Wavevectors q are in the reciprocal axes of the conventional cell.", "The remaining notes are on the crystal's structure and ground state.", "A real form can lie above another if it is made at high pressure or temperature. DFT can also misrank two forms, as r²SCAN puts rutile above anatase, and hcp Co above bcc."], "caution": "Some of these results are doubtful; see the notes after them.", "structure": {"cell": {"a": 5.772, "b": 5.898, "c": 7.707}, "sites": [["Pd", "4a", 0, 0, 0], ["Se", "8c", 0.1116, 0.1186, 0.4063]], "relaxed_in": "r²SCAN+rVV10", "starting_structure": "a measured one from the Crystallography Open Database"}, "values": {"has_imaginary_modes": false, "highest_frequency_cm-1": 271, "optical_frequencies_at_gamma_cm-1": [23, 33, 46, 71, 72, 98, 99, 115, 119, 125, 125, 132, 133, 142, 144, 144, 149, 202, 202, 208, 209, 219, 220, 220, 222, 244, 247, 249, 251, 254, 254, 266, 266], "frequencies_at_zone_boundary_cm-1": {"q = (0, 0, 1/2)": [17, 17, 24, 24, 39, 39, 73, 73, 98, 98, 117, 117, 123, 123, 133, 133, 145, 145, 146, 146, 202, 202, 208, 208, 220, 220, 221, 221, 246, 246, 250, 250, 255, 255, 266, 266], "q = (1/2, 0, 0)": [33, 33, 39, 39, 78, 78, 83, 83, 92, 92, 103, 103, 119, 119, 123, 123, 170, 170, 172, 172, 175, 175, 185, 185, 231, 231, 234, 234, 237, 237, 238, 238, 267, 267, 267, 267], "q = (1/2, 0, 1/2)": [36, 36, 36, 36, 81, 81, 81, 81, 97, 97, 97, 97, 120, 120, 120, 120, 170, 170, 170, 170, 180, 180, 180, 180, 233, 233, 233, 233, 238, 238, 238, 238, 267, 267, 267, 267], "q = (0, 1/2, 0)": [38, 38, 48, 48, 77, 77, 83, 83, 93, 93, 104, 104, 121, 121, 123, 123, 171, 171, 172, 172, 176, 176, 179, 179, 225, 225, 228, 228, 246, 246, 247, 247, 265, 265, 266, 266], "q = (0, 1/2, 1/2)": [44, 44, 44, 44, 80, 80, 80, 80, 97, 97, 97, 97, 122, 122, 122, 122, 173, 173, 173, 173, 176, 176, 176, 176, 226, 226, 226, 226, 247, 247, 247, 247, 265, 265, 265, 265], "q = (1/2, 1/2, 1/2)": [46, 46, 46, 46, 71, 71, 71, 71, 109, 109, 109, 109, 136, 136, 136, 136, 147, 147, 147, 147, 203, 203, 203, 203, 213, 213, 213, 213, 247, 247, 247, 247, 270, 270, 270, 270], "q = (1/2, 1/2, 0)": [46, 46, 46, 46, 73, 73, 73, 73, 109, 109, 109, 109, 136, 136, 136, 136, 148, 148, 148, 148, 202, 202, 202, 202, 213, 213, 213, 213, 247, 247, 247, 247, 271, 271, 271, 271]}, "dispersion_cm-1": {"(ζ, 0, 0)": {"ζ = 0": [0, 0, 0, 23, 33, 46, 71, 72, 98, 99, 115, 119, 125, 125, 132, 133, 142, 144, 145, 149, 202, 202, 208, 209, 219, 220, 220, 222, 244, 247, 249, 251, 254, 254, 266, 266], "ζ = 1/4*": [19, 40, 42, 43, 47, 54, 75, 76, 96, 101, 106, 116, 117, 118, 125, 127, 150, 153, 156, 162, 189, 189, 202, 205, 222, 223, 228, 228, 242, 244, 245, 246, 259, 260, 268, 268], "ζ = 1/2": [33, 33, 39, 39, 78, 78, 83, 83, 92, 92, 103, 103, 119, 119, 123, 123, 170, 170, 172, 172, 175, 175, 185, 185, 231, 231, 234, 234, 237, 237, 238, 238, 267, 267, 267, 267]}, "(0, ζ, 0)": {"ζ = 0": [0, 0, 0, 23, 33, 46, 71, 72, 98, 99, 115, 119, 125, 125, 132, 133, 142, 144, 145, 149, 202, 202, 208, 209, 219, 220, 220, 222, 244, 247, 249, 251, 254, 254, 266, 266], "ζ = 1/4*": [13, 40, 45, 52, 64, 65, 68, 73, 91, 98, 106, 106, 117, 120, 130, 131, 149, 156, 158, 159, 188, 190, 200, 200, 220, 220, 230, 233, 240, 242, 250, 251, 259, 259, 266, 266], "ζ = 1/2": [38, 38, 48, 48, 77, 77, 83, 83, 93, 93, 104, 104, 121, 121, 123, 123, 171, 171, 172, 172, 176, 176, 179, 179, 225, 225, 228, 228, 246, 246, 247, 247, 265, 265, 266, 266]}, "(0, 0, ζ)": {"ζ = 0": [0, 0, 0, 23, 33, 46, 71, 72, 98, 99, 115, 119, 125, 125, 132, 133, 142, 144, 145, 149, 202, 202, 208, 209, 219, 220, 220, 222, 244, 247, 249, 251, 254, 254, 266, 266], "ζ = 1/4*": [10, 13, 21, 23, 31, 46, 72, 73, 98, 99, 116, 119, 124, 124, 132, 133, 143, 144, 145, 148, 202, 202, 208, 209, 219, 220, 220, 222, 244, 247, 250, 251, 254, 254, 266, 266], "ζ = 1/2": [17, 17, 24, 24, 39, 39, 73, 73, 98, 98, 117, 117, 123, 123, 133, 133, 145, 145, 146, 146, 202, 202, 208, 208, 220, 220, 221, 221, 246, 246, 250, 250, 255, 255, 266, 266]}}, "density_of_states": {"bin_width_cm-1": 20, "percent_of_modes": [0, 5, 7, 6, 9, 9, 8, 7, 6, 6, 7, 9, 11, 10]}, "mean_frequency_cm-1": 158, "mean_frequency_by_element_cm-1": {"Pd": 141, "Se": 167}, "debye_temperature_of_the_mean_frequency_K": 304, "widest_gap_cm-1": 0, "zero_point_energy_meV_per_atom": 29.4, "vibrational_free_energy_meV_per_atom": {"50 K": 28, "100 K": 24, "200 K": 2, "298 K": -30, "600 K": -173, "1000 K": -422}, "vibrational_entropy_J_per_K_mol_atoms": {"50 K": 5.1, "100 K": 13.6, "200 K": 27.1, "298 K": 36.2, "600 K": 53.1, "1000 K": 65.8}, "isochoric_heat_capacity_J_per_K_mol_atoms": {"50 K": 8.2, "100 K": 16.3, "200 K": 22.0, "298 K": 23.5, "600 K": 24.6, "1000 K": 24.8}, "isochoric_specific_heat_at_298_K_J_per_g_K": 0.267, "mean_on_site_force_constant_N_per_m": {"Pd": 162, "Se": 154}, "rms_displacement_along_one_axis_at_298_K_Å": {"Pd": 0.116, "Se": 0.107}, "rms_displacement_along_one_axis_at_0_K_Å": {"Pd": 0.042, "Se": 0.042}, "rms_displacement_by_axis_at_298_K_Å": {"Pd": {"a": 0.079, "b": 0.079, "c": 0.167}, "Se": {"a": 0.09, "b": 0.087, "c": 0.137}}}, "measured": ["Measured: highest zone-centre phonon 271.5 cm⁻¹ (orthorhombic puckered pentagonal layered, 300 K, Raman)."], "ground_state": {"method": "r²SCAN+rVV10", "program": "dft", "energy_above_hull_meV_per_atom": 9, "magnetic_order": "none"}, "notes_on_the_results": {"notes": ["The zone's boundary is listed only where a wave doubles the cell. The softest mode there has 58% of its kinetic energy on Se and 42% on Pd, and moves the atoms mostly along b.", "The spectrum has no gap wider than 6 cm⁻¹.", "The displacements are rough, since they rest on long waves that slide layers, chains or molecules past one another.", "It's calculated as a metal, without LO–TO splitting, so if the real crystal has a gap, the top of each band of modes may be too low.", "The remaining notes are on the crystal's structure and ground state.", "The crystal lies 9 meV per atom above another structure of this formula, one built by analogy with a form of PtSe₂, in space group P-3m1.", "The ground state's bands, in r²SCAN+rVV10, touch or overlap only slightly, and that functional can close a real gap."]}, "run_times": {"this_property": ["r²SCAN+rVV10 single point, 55 runs: from 14 s (12 atoms, 256 k-points) to 7.1 min (24 atoms, 256 k-points) on 16 vCPUs, summing to 2.4 h.", "phonopy, phonon spectrum and thermal properties from given force constants (12 atoms): 1 s on 4 vCPUs (AMD EPYC).", "phonopy, phonon density of states from given force constants (12 atoms): 1 s on 4 vCPUs (AMD EPYC).", "phonopy, phonon dispersion from given force constants (12 atoms): 1 s on 4 vCPUs (AMD EPYC).", "Together these used 38 vCPU-hours."]}}